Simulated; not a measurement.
{"formula": "N2H9InP2O8", "space_group": "Fdd2", "property": "refractive index and optical absorption", "method": {"name": "r²SCAN by independent particles, moved to HSE06's gap, without excitons, local fields, phonons or spin–orbit coupling", "program": "dft", "known_error": "In our tests on 54 crystals with direct gaps over 1.2 eV, it missed the refractive index measured below the gap by 3% on average, while Abbe numbers were about a quarter too high, and absorption near the edge was often only half the measured."}, "notes": ["The remaining notes are on the crystal's structure and ground state.", "The gap in r²SCAN is typically 20 to 30% too narrow, by our tests."], "values": {"refractive_index_at_long_wavelengths": 1.6, "electronic_permittivity": 2.55, "refractive_index_at_589_nm": 1.61, "birefringence_at_long_wavelengths": 0.009, "birefringence_at_589_nm": 0.009, "abbe_number": 74, "onset_of_direct_absorption_at_1_per_μm_eV": 6.62, "onset_above_band_gap_eV": 0.64, "onset_of_direct_absorption_at_10_per_μm_eV": 7.55, "direct_absorption_at_589_nm_per_μm": 0, "efficiency_of_an_ideal_solar_cell_0.5_μm_thick_by_direct_absorption_percent": 0.0}, "structure": {"cell": {"a": 9.055, "b": 17.662, "c": 9.842}, "sites": [["N", "16b", 0.0759, 0.101, 0], ["H", "8a", 0, 0, 0.7196], ["H", "16b", 0.0233, 0.3743, 0.5242], ["H", "16b", 0.0739, 0.0763, 0.905], ["H", "16b", 0.1606, 0.1395, -0.0059], ["H", "16b", 0.1474, 0.3107, 0.3232], ["In", "8a", 0, 0, 0.3567], ["P", "16b", 0.0339, 0.2989, 0.8758], ["O", "16b", 0.019, 0.1218, 0.3393], ["O", "16b", 0.0775, 0.2522, 0.751], ["O", "16b", 0.0806, 0.0538, 0.7248], ["O", "16b", 0.0905, 0.247, 0.4444]], "relaxed_in": "r²SCAN", "starting_structure": "a calculated one from the Materials Project"}, "ground_state": {"method": "r²SCAN", "program": "dft", "energy_above_hull_meV_per_atom": 0, "magnetic_order": "none"}, "notes_on_the_results": {"notes": ["Every transition is moved up by 1.19 eV, which makes the least direct gap 5.97 eV, as in HSE06. That is also its band gap.", "The transition across r²SCAN's least direct gap, at Γ, is forbidden or nearly so: its Kane energy 2|p|²/m is under 0.01 eV. The first transition at that point whose mean Kane energy is 1 eV or more lies 1.36 eV higher.", "Direct absorption that is under 1 per μm, but can still matter in a thick piece, begins at the least direct gap of 5.97 eV.", "Some polarisation reaches 1 per μm at 6.60 eV, and at 6.72 eV all of them do, a spread of 0.12 eV. By axis, it is first reached at 6.62 eV along a, 6.72 eV along b and 6.60 eV along c.", "Up to 13 eV, the mean ε₂, smoothed, has peaks of 0.96 at 8.7 eV and 2.7 at 11.5 eV.", "The onsets share the error of HSE06's gap. In our tests on crystals other than halides to which it gave 4 to 6 eV, HSE06 missed 14 measured band gaps by 0.4 eV on average, nearly always too narrow, and 28 edges of absorption by as much, either way."]}, "run_times": {"this_property": ["HSE06 single point with band energies (44 atoms, 16 k-points, bands at 1 k-point): 42 s on 16 vCPUs (AMD EPYC).", "r²SCAN single point with independent-particle optics (44 atoms, 45 k-points, 100 empty bands): 16 min on 4 vCPUs (AMD EPYC).", "r²SCAN single point with independent-particle optics (44 atoms, 45 k-points, 1 k-point for the optics, 69 empty bands): 15 s on 16 vCPUs (AMD EPYC).", "Together these used 81 vCPU-minutes."]}}